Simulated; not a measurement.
{"formula": "MgZrN2", "space_group": "R-3m", "property": "shifts of the vibrations at Γ with pressure", "method": {"name": "harmonic modes at Γ, from force constants by perturbation theory in r²SCAN, in cells with 2% less and more volume, with the shape and atoms relaxed", "program": "The DFT code, with our own scripts for the modes and their slopes", "known_error": "In our tests on 14 insulators without moments, half of 62 measured slopes, all under 10 cm⁻¹ per GPa, were met within 0.4, and nine in ten within 1.1."}, "notes": ["A Grüneisen parameter is −d ln ν/d ln V, and a slope is that times the frequency over the bulk modulus, both at zero pressure and 0 K.", "In our tests, two codes' Grüneisen parameters differed by up to 0.15 for lines above 170 cm⁻¹, and mostly by up to 0.4 for those from 90 to 150, and none under 90 was compared. For a line near 90 cm⁻¹ that pressure softens fast, they were −5.9 and −4.4.", "Polar modes are taken at their transverse frequencies.", "The remaining notes are on the crystal's structure and ground state.", "The gap in r²SCAN is typically 20 to 30% too narrow, by our tests."], "caution": "The crystal's structure or ground state is in some doubt; see the notes after the results.", "structure": {"cell": {"a": 3.214, "c": 15.383}, "sites": [["Mg", "3a", 0, 0, 0], ["Zr", "3b", 0, 0, 0.5], ["N", "6c", 0, 0, 0.2461]], "relaxed_in": "r²SCAN", "starting_structure": "a calculated one from the Alexandria database"}, "values": {"highest_mode_slope_cm-1_per_GPa": 3.4, "highest_mode_gruneisen_parameter": 1.0, "least_gruneisen_parameter_of_modes_from_50_cm-1": 0.77, "modes": [{"frequency_cm-1": 164, "symmetry": "Eu", "allowed_in": "infrared", "gruneisen_parameter": 3.3, "slope_cm-1_per_GPa": 2.9, "kinetic_energy_and_motion": "Mg 49%, Zr 34%, N 16%"}, {"frequency_cm-1": 291, "symmetry": "Eu", "allowed_in": "infrared", "gruneisen_parameter": 3.6, "slope_cm-1_per_GPa": 5.6, "kinetic_energy_and_motion": "N 64%, Mg 34%; stretches Mg–N"}, {"frequency_cm-1": 328, "symmetry": "A2u", "allowed_in": "infrared", "gruneisen_parameter": 3.08, "slope_cm-1_per_GPa": 5.4, "kinetic_energy_and_motion": "N 57%, Mg 42%; stretches Mg–N"}, {"frequency_cm-1": 448, "symmetry": "A2u", "allowed_in": "infrared", "gruneisen_parameter": 0.77, "slope_cm-1_per_GPa": 1.8, "kinetic_energy_and_motion": "Mg 41%, Zr 36%, N 23%"}, {"frequency_cm-1": 468, "symmetry": "Eg", "allowed_in": "Raman", "gruneisen_parameter": 1.47, "slope_cm-1_per_GPa": 3.7, "kinetic_energy_and_motion": "N 100%; stretches Zr–N and Mg–N"}, {"frequency_cm-1": 642, "symmetry": "A1g", "allowed_in": "Raman", "gruneisen_parameter": 1.0, "slope_cm-1_per_GPa": 3.4, "kinetic_energy_and_motion": "N 100%"}], "bulk_modulus_GPa": 188, "percent_change_of_axes_for_1_percent_of_volume": {"a": 0.3, "c": 0.41}}, "ground_state": {"method": "r²SCAN", "program": "dft", "energy_above_hull_meV_per_atom": 11, "magnetic_order": "none"}, "notes_on_the_results": {"notes": ["A separate calculation of its harmonic spectrum, by frozen waves, found no imaginary mode at its own wavevectors.", "The remaining notes are on the crystal's structure and ground state.", "The crystal lies 11 meV per atom above another structure of this formula, one from the Materials Project in space group I4_1/amd."]}, "run_times": {"this_property": ["r²SCAN relaxation in a fixed cell, 5 runs (4 atoms, 864 k-points): from 7 s (2 steps) to 10 s (3 steps) on 4 vCPUs (AMD EPYC), summing to 42 s.", "r²SCAN DFPT Γ-point phonons with their ground state, 3 runs (4 atoms, 338 k-points): 16 s each on 4 vCPUs (Intel Xeon), summing to 48 s.", "Together these used 6.0 vCPU-minutes."]}}